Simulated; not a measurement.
{"material": "amorphous SiO₂/largely crystalline HfO₂ with an oxide layer of 75% Nb and 25% Ta", "family": "dipole layers between amorphous silica and largely crystalline hafnia", "design": {"dopant": "Ta", "codopant": "Nb", "share": 75}, "added_cations_1e14_per_cm2": {"Nb": 5.44, "Ta": 1.81}, "method": "Learned potentials made this structure. NEP89 quenched the two films, and PET-MAD relaxed them, and then, with every mass set to 25 u, melted the middle of the stack at 5000 K, held it at 3200 K for 4.5 ps, cooled it to 1400 K in 9 ps and then to 100 K, and relaxed it. r²SCAN at 500 eV (PAW, Γ point, dipole correction) then relaxed it for up to 12 steps, towards 0.12 eV/Å. Atoms tagged 0 stayed where the potentials put them, and those tagged 2 moved as one body. The undoped stacks' and crystalline oxides' values were calculated beforehand in the DFT code, with the same PAW files. A threshold shift is the vacuum step of a blank, which is the same stack with a layer of HfO₂, less this stack's.", "check_against_measurements": "This method missed its check: for six elements, differences between mean shifts were 0.32 V off, where 0.25 was allowed and predicting no change gives 0.44. That supports a large change's direction, and not its size. The other quantities are unchecked. No measured shift was compared for Nb.", "limits": "There is no silicon channel, gate metal or fixed charge, and the layer was put at the interface by hand. The potentials have no explicit long-range electrostatics. PET-MAD's energies favour large dipoles more than r²SCAN's do, so it probably exaggerates differences between layers. The slab's free faces can set its gap. The melt's height is fixed by an assumed volume for each oxide, which the added thickness mostly repeats.", "note": "This is one small glass. Its step scatters from glass to glass by 0.6 to 1.2 V, depending on the layer, so only the mean of many is a prediction. A state's shares are as the DFT code divides it among the atoms, and another division would give other shares.", "zero_of_the_shifts": "The blank only adds HfO₂ to HfO₂, which should shift nothing, yet its vacuum step lies 0.26 ± 0.05 V from that of the stack with no layer, for an unknown cause. So the zero of these shifts is unsure by about that much, and those from the blank were mostly more negative than the measured ones.", "threshold_shift_of_all_cells_V": {"mean": -0.292, "standard_error": 0.065, "cells": 128, "mean_from_the_stack_with_no_layer": -0.027}, "r2SCAN": {"vacuum_step_hafnia_less_silica_eV": -1.426, "slab_gap_eV": 3.33, "highest_filled_state_shares": {"O": 0.95, "Si": 0.0, "Hf": 0.05, "Nb": 0.0, "Ta": 0.0}, "lowest_empty_state_shares": {"O": 0.31, "Si": 0.0, "Hf": 0.01, "Nb": 0.65, "Ta": 0.03}, "threshold_shift_V": -0.47, "largest_force_left_eV_per_angstrom": 0.112, "dopants": {"Nb": {"effective_coordination_number": 4.42, "oxygen_bond_angstrom": 1.904, "share_of_its_oxygens_on_Si": 0.26, "share_of_its_oxygens_on_Hf": 0.43}, "Ta": {"effective_coordination_number": 4.92, "oxygen_bond_angstrom": 1.924, "share_of_its_oxygens_on_Si": 0.27, "share_of_its_oxygens_on_Hf": 0.27}}, "Si_O_Si_bridges": 43, "oxygens_on_one_Si": 10, "O_O_bonds": 0}, "structure_from_the_learned_potentials": {"cell_angstrom": [10.5, 10.5, 30.0], "elements": "O O O O Si Si O Si Si Si Si O O Si O O O O Si O O O Si O O O Si Si O Si Si Si Si O O O O Si O O O Si O Si O O O O Si O O O O O O Si Si O Si O O O O O Si O O O O Si O O Hf O O O O O O O O O O O O O O Hf O Hf O Hf O O Hf O O O O O Hf Hf O Hf O O O O O Hf O Hf Hf Hf O Hf O Hf O Hf O O O O O O Hf Hf Hf O Hf O O O Hf Hf Hf O O O O Hf Hf O Nb O Nb O O O O Nb Nb O Ta O O O O O O Nb Ta O O Nb O O O O O O", "tags": "1110011010111111010010010010010001010111011110111000001101001110101001011121111211222112221122121211212122222221122212121212111222121121211211121111111111111111111111111111", "positions_angstrom": [[1.411, 3.03, 10.62], [0.2, 6.158, 13.19], [1.444, 3.825, 13.278], [1.158, 9.436, 7.439], [10.282, 9.322, 8.246], [7.153, 5.998, 12.618], [2.538, 1.34, 12.456], [3.871, 9.848, 6.754], [0.126, 3.157, 13.961], [7.702, 5.45, 6.705], [3.603, 0.318, 9.551], [6.622, 6.111, 11.081], [1.766, 5.5, 11.306], [9.836, 7.492, 13.304], [6.229, 6.315, 13.902], [9.512, 3.001, 12.796], [6.388, 6.367, 6.506], [0.387, 1.697, 14.57], [8.786, 3.986, 9.098], [4.925, 8.612, 6.584], [10.239, 4.646, 9.506], [4.45, 1.598, 9.075], [5.206, 7.167, 7.267], [8.425, 10.063, 11.538], [5.641, 7.363, 8.832], [8.546, 9.056, 5.666], [2.926, 6.0, 15.551], [4.771, 2.083, 7.562], [7.656, 3.997, 5.971], [1.269, 4.549, 10.067], [1.164, 9.407, 5.828], [3.706, 4.853, 8.162], [9.131, 0.048, 6.069], [4.688, 5.115, 9.504], [3.899, 6.18, 7.226], [8.162, 3.398, 10.463], [9.299, 10.493, 7.698], [8.072, 3.109, 12.062], [6.115, 9.597, 12.395], [2.926, 4.417, 15.96], [9.624, 7.906, 7.785], [9.996, 9.829, 11.335], [2.681, 6.066, 13.928], [7.341, 0.15, 12.578], [4.343, 10.128, 10.761], [0.422, 7.996, 5.42], [2.106, 0.708, 9.936], [4.572, 7.518, 11.176], [5.356, 6.48, 10.154], [3.931, 3.467, 7.33], [6.352, 2.299, 7.43], [4.395, 0.877, 6.519], [0.125, 0.099, 5.362], [2.744, 9.601, 5.569], [0.168, 0.782, 11.588], [1.528, 1.537, 11.18], [9.46, 7.758, 6.15], [9.898, 7.922, 14.881], [7.792, 2.586, 6.776], [8.871, 6.288, 5.929], [7.445, 4.408, 12.773], [7.179, 1.75, 12.247], [10.457, 8.71, 12.419], [8.246, 1.367, 5.786], [4.727, 8.992, 11.821], [8.867, 2.793, 7.987], [2.121, 2.064, 16.927], [2.251, 5.004, 8.861], [7.91, 5.144, 8.311], [1.586, 5.406, 12.922], [3.472, 9.816, 8.342], [10.376, 9.333, 9.847], [1.809, 2.51, 19.143], [2.716, 4.452, 19.002], [1.317, 9.487, 24.635], [8.285, 9.546, 21.015], [3.21, 9.24, 17.327], [0.33, 3.976, 18.432], [5.917, 3.955, 19.766], [6.56, 5.989, 24.638], [2.878, 9.429, 20.997], [0.11, 5.986, 20.212], [1.632, 7.737, 22.818], [9.375, 9.492, 24.585], [9.371, 5.996, 24.593], [10.357, 4.144, 15.215], [5.393, 9.44, 15.377], [5.412, 0.739, 24.206], [4.162, 4.246, 22.625], [8.004, 5.992, 23.116], [5.833, 1.099, 19.77], [3.951, 7.688, 20.456], [4.162, 0.739, 22.62], [6.887, 4.241, 22.822], [6.705, 5.959, 19.331], [6.886, 0.74, 22.822], [9.615, 2.129, 16.787], [4.118, 5.999, 24.583], [8.183, 5.849, 20.881], [0.395, 2.597, 20.646], [5.416, 4.241, 24.21], [4.115, 0.53, 20.571], [6.886, 7.741, 22.824], [4.104, 4.43, 20.527], [1.635, 0.739, 22.818], [9.414, 0.741, 22.632], [9.374, 2.49, 24.587], [6.561, 9.491, 24.638], [1.632, 4.243, 22.812], [2.75, 9.488, 23.102], [4.119, 9.492, 24.575], [9.634, 0.856, 20.422], [1.474, 9.495, 18.774], [0.169, 0.739, 24.213], [9.413, 4.243, 22.633], [5.411, 7.74, 24.21], [0.19, 9.496, 20.398], [0.17, 4.24, 24.214], [5.083, 7.496, 18.623], [0.167, 7.738, 24.216], [9.879, 5.941, 17.184], [1.316, 5.986, 24.636], [8.174, 0.804, 19.016], [1.316, 2.493, 24.629], [5.341, 9.299, 20.609], [3.222, 2.521, 20.852], [6.784, 2.446, 18.666], [2.752, 5.991, 23.105], [8.002, 9.491, 23.114], [4.119, 2.492, 24.574], [9.52, 4.172, 20.423], [6.56, 2.49, 24.634], [7.882, 4.388, 15.88], [4.792, 2.695, 17.77], [8.004, 2.49, 23.112], [9.507, 7.748, 20.393], [2.751, 2.492, 23.1], [8.259, 4.043, 18.65], [8.318, 2.536, 20.947], [9.414, 7.738, 22.632], [2.921, 5.996, 21.079], [1.23, 6.022, 18.436], [6.93, 9.707, 19.502], [4.161, 7.739, 22.622], [4.057, 2.921, 16.148], [5.355, 6.161, 20.726], [9.293, 7.847, 16.658], [1.912, 10.359, 14.989], [8.491, 9.618, 16.675], [7.689, 0.106, 14.164], [3.668, 9.135, 13.052], [4.703, 8.411, 16.946], [6.959, 10.441, 15.95], [1.869, 6.618, 16.576], [3.193, 0.275, 13.868], [0.418, 0.986, 18.709], [2.33, 7.62, 19.169], [2.82, 0.664, 19.089], [7.837, 7.783, 19.151], [6.05, 5.386, 17.507], [7.653, 7.119, 16.262], [0.634, 1.021, 16.387], [9.476, 4.049, 16.902], [5.344, 3.939, 15.239], [8.386, 7.058, 12.742], [6.395, 5.482, 15.693], [10.402, 7.917, 18.434], [4.241, 1.447, 14.904], [6.101, 9.656, 17.66], [0.572, 9.738, 16.932], [6.826, 1.61, 16.692], [4.391, 6.724, 15.864]]}, "structure_after_r2SCAN": {"cell_angstrom": [10.5, 10.5, 30.0], "elements": "O O O O Si Si O Si Si Si Si O O Si O O O O Si O O O Si O O O Si Si O Si Si Si Si O O O O Si O O O Si O Si O O O O Si O O O O O O Si Si O Si O O O O O Si O O O O Si O O Hf O O O O O O O O O O O O O O Hf O Hf O Hf O O Hf O O O O O Hf Hf O Hf O O O O O Hf O Hf Hf Hf O Hf O Hf O Hf O O O O O O Hf Hf Hf O Hf O O O Hf Hf Hf O O O O Hf Hf O Nb O Nb O O O O Nb Nb O Ta O O O O O O Nb Ta O O Nb O O O O O O", "tags": "1110011010111111010010010010010001010111011110111000001101001110101001011121111211222112221122121211212122222221122212121212111222121121211211121111111111111111111111111111", "positions_angstrom": [[1.512, 2.932, 10.621], [-0.144, 6.036, 12.997], [1.104, 3.746, 13.274], [1.158, 9.436, 7.439], [10.282, 9.322, 8.246], [6.922, 5.956, 12.599], [2.608, 1.299, 12.58], [3.871, 9.848, 6.754], [-0.258, 3.071, 13.851], [7.702, 5.45, 6.705], [3.661, 0.289, 9.565], [6.549, 6.084, 11.034], [1.698, 5.402, 11.322], [9.596, 7.424, 13.225], [5.875, 6.284, 13.784], [9.198, 2.847, 12.654], [6.388, 6.367, 6.506], [0.022, 1.596, 14.454], [8.786, 3.986, 9.098], [4.925, 8.612, 6.584], [10.253, 4.529, 9.546], [4.45, 1.598, 9.075], [5.206, 7.167, 7.267], [8.383, 10.204, 11.637], [5.641, 7.363, 8.832], [8.546, 9.056, 5.666], [2.434, 6.078, 15.555], [4.771, 2.083, 7.562], [7.656, 3.997, 5.971], [1.299, 4.444, 10.063], [1.164, 9.407, 5.828], [3.706, 4.853, 8.162], [9.131, 0.048, 6.069], [4.681, 5.087, 9.482], [3.899, 6.18, 7.226], [7.988, 3.453, 10.388], [9.299, 10.493, 7.698], [7.769, 3.08, 11.943], [6.065, 9.444, 12.41], [2.346, 4.543, 16.08], [9.624, 7.906, 7.785], [9.933, 9.857, 11.362], [2.259, 6.066, 13.936], [7.12, 0.185, 12.511], [4.534, 10.079, 10.667], [0.422, 7.996, 5.42], [2.186, 0.58, 10.073], [4.46, 7.46, 11.13], [5.295, 6.469, 10.123], [3.931, 3.467, 7.33], [6.352, 2.299, 7.43], [4.395, 0.877, 6.519], [0.125, 0.099, 5.362], [2.744, 9.601, 5.569], [0.236, 0.726, 11.669], [1.627, 1.46, 11.291], [9.46, 7.758, 6.15], [9.655, 7.845, 14.801], [7.792, 2.586, 6.776], [8.871, 6.288, 5.929], [7.189, 4.356, 12.75], [6.836, 1.735, 12.031], [10.267, 8.623, 12.368], [8.246, 1.367, 5.786], [4.646, 8.933, 11.781], [8.867, 2.793, 7.987], [1.62, 2.109, 16.896], [2.251, 5.004, 8.861], [7.91, 5.144, 8.311], [1.284, 5.32, 12.884], [3.472, 9.816, 8.342], [10.289, 9.384, 9.854], [1.159, 2.492, 19.12], [2.128, 4.421, 18.92], [0.625, 9.47, 24.546], [7.61, 9.522, 20.939], [2.69, 9.301, 17.388], [-0.261, 3.93, 18.372], [5.338, 3.969, 19.762], [5.868, 5.972, 24.548], [2.196, 9.437, 20.883], [-0.53, 5.972, 20.056], [0.94, 7.72, 22.729], [8.683, 9.475, 24.496], [8.679, 5.979, 24.503], [9.819, 4.047, 15.067], [4.716, 9.699, 15.254], [4.72, 0.722, 24.117], [3.47, 4.229, 22.536], [7.312, 5.976, 23.026], [5.201, 1.044, 19.659], [3.284, 7.681, 20.38], [3.47, 0.722, 22.531], [6.195, 4.224, 22.733], [6.087, 5.948, 19.281], [6.194, 0.724, 22.732], [9.201, 2.086, 16.683], [3.426, 5.982, 24.494], [7.56, 5.831, 20.817], [-0.272, 2.589, 20.62], [4.724, 4.224, 24.12], [3.486, 0.525, 20.492], [6.194, 7.724, 22.735], [3.484, 4.422, 20.456], [0.943, 0.722, 22.729], [8.722, 0.724, 22.542], [8.682, 2.474, 24.497], [5.868, 9.474, 24.548], [0.94, 4.226, 22.723], [2.058, 9.472, 23.012], [3.427, 9.475, 24.486], [9.0, 0.802, 20.357], [0.865, 9.494, 18.764], [-0.523, 0.722, 24.124], [8.721, 4.226, 22.544], [4.719, 7.723, 24.121], [-0.47, 9.438, 20.354], [-0.522, 4.223, 24.124], [4.441, 7.552, 18.549], [-0.525, 7.721, 24.127], [9.464, 5.874, 17.014], [0.624, 5.969, 24.547], [7.579, 0.704, 18.949], [0.624, 2.476, 24.54], [4.671, 9.284, 20.538], [2.569, 2.512, 20.785], [6.284, 2.446, 18.74], [2.06, 5.974, 23.015], [7.31, 9.474, 23.025], [3.427, 2.474, 24.485], [8.904, 4.167, 20.32], [5.868, 2.473, 24.544], [7.337, 4.351, 15.814], [4.355, 2.771, 17.739], [7.312, 2.473, 23.023], [8.856, 7.711, 20.304], [2.059, 2.475, 23.01], [7.704, 4.059, 18.545], [7.606, 2.524, 20.77], [8.722, 7.721, 22.542], [2.261, 5.969, 20.99], [0.679, 5.969, 18.32], [6.274, 9.66, 19.426], [3.469, 7.722, 22.533], [3.474, 2.999, 16.204], [4.69, 6.171, 20.63], [8.859, 7.877, 16.503], [1.72, 10.335, 14.969], [8.017, 9.626, 16.432], [7.23, 0.35, 14.135], [3.49, 9.117, 12.892], [4.127, 8.455, 16.897], [6.47, 10.553, 15.867], [1.418, 6.804, 16.553], [3.173, 0.14, 14.028], [-0.185, 0.93, 18.722], [1.669, 7.599, 19.115], [2.21, 0.684, 19.014], [7.183, 7.752, 19.115], [5.54, 5.505, 17.424], [7.261, 7.104, 16.133], [0.21, 1.004, 16.251], [8.948, 4.014, 16.767], [4.7, 4.115, 15.212], [8.097, 7.055, 12.794], [5.882, 5.505, 15.595], [9.744, 7.939, 18.325], [3.908, 1.631, 14.995], [5.67, 9.553, 17.474], [0.098, 9.749, 16.83], [6.421, 1.63, 16.737], [3.921, 6.817, 15.768]]}, "run_times": ["melt and quench of 2 cells with the learned potential PET-MAD, 64 runs (172 atoms): 2,526 to 6,703 s each on 4 vCPUs (AMD EPYC, Intel Xeon).", "r²SCAN relaxation, 128 runs (172 atoms): 105 to 1,336 s each on 16 vCPUs (AMD EPYC, Intel Xeon).", "HSE06 single point, 4 runs (172 atoms): 536 to 884 s each on 16 vCPUs (AMD EPYC)."]}